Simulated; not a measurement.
{"reaction": "OsO3 → OsO2 + O", "what": "Loss of O from osmium trioxide as an atom, in the gas", "about": "Each species is calculated as one uncharged molecule in vacuum, in its lowest form found, whatever its form in a real solid, liquid or vapour. Molecules are chosen to fill series, and some have never been made.", "series": ["Loss of O from MO3 as an atom, in the gas", "Loss of O from OsOₙ as an atom, in the gas"], "method": {"program": "The DFT code, in Gaussian basis sets, with all electrons and scalar relativity (X2C).", "structures": "Shapes, conformers and spins were searched with the learned potential OrbMol-v2. The lowest few of each spin were then relaxed in PBE0-D3(BJ), which also gave the harmonic vibrations. That used x2c-TZVPPall on C and H, and the energies' basis on other atoms.", "energies": "Single points on those structures, each with a search for lower electronic states, in x2c-TZVPPall (quadruple zeta from K on) with added diffuse functions, and with no counterpoise correction. Open shells are unrestricted, and so is a singlet where that lowers it. Each species has the spin that is lowest in ωB97M-V, which is the main method. ωB97M(2) is a double hybrid. Its second-order term can fail badly for a partly filled d shell, above all in the first row.", "CCSD(T)": "On restricted Hartree–Fock orbitals, in x2c-TZVPPall, plus MP2's change on going to x2c-QZVPPall with added diffuse functions. Hf to Hg instead have cc-pwCVTZ-PP and cc-pwCVQZ-PP, with core potentials. The valence is correlated, with any shells just under it, and the rest is frozen. It isn't extrapolated to a complete basis.", "thermal_terms": "An ideal gas at 1 bar, of rigid rotors with PBE0-D3(BJ)'s unscaled harmonic vibrations. The entropy of modes under about 100 cm⁻¹ is damped by Grimme's formula. Only one conformer counts, so entropies and free energies of floppy molecules are rough. All the methods share these terms, and the spin–orbit shift.", "charges_and_bond_orders": "Intrinsic charges and spin populations come from the DFT code's own form of intrinsic atomic orbitals, and bond orders are Wiberg–Mayer indices in similar orbitals.", "spin_orbit_coupling": "Its shift is that of self-consistent two-component PBE0, in a triple-zeta basis with spin–orbit core potentials on heavy atoms. A light degenerate radical has its first-order lowering instead, and a free F, Cl or Br atom has its hydride's shift plus that lowering (an atom's from the DFT code's built-in PBE atom)."}, "check_against_measurements": "This reaction counts as unchecked, as the check had too few cases like it. On 30 measured transition metals' bond enthalpies (nearly all to F, Cl or methyl, and none of them to Zr or Hf), ωB97M-V is off by a mean of 18 kJ/mol (4.8%), and passes the marks that were set beforehand.", "check_of_the_search": "Of 139 random reactions that were searched again, with 2.5 times the effort and other random starts, 0 of 263 species and 2 of 32 saddles came out over 4 kJ/mol lower. The largest fall in a barrier was 41 kJ/mol (13%). The reaction enthalpies moved by a mean of 0.1 kJ/mol (0.04%). That leaves out 1 whose repeat hadn't ended.", "doubts": ["Some of these results are doubtful; see the notes after them."], "products_less_reactants": {"enthalpy_at_298_K_kJ_per_mol": {"ωB97M-V": 575.4, "PBE0-D3(BJ)": 578.0, "r²SCAN-D4": 613.4, "ωB97M(2)": 611.3, "CCSD(T)": 598.9}, "agreement": "The 5 values agree on its sign. They span 38 kJ/mol, or 7% of ωB97M-V's.", "its_parts_kJ_per_mol": {"ωB97M-V electronic energy": 592.3, "spin–orbit shift": -11.4, "PBE0-D3(BJ) zero-point energy": -9.8, "heating to 298 K": 4.2}, "PBE0-D3(BJ)_entropy_at_298_K_J_per_mol_K": 155, "ωB97M-V_Gibbs_energy_at_1_bar_kJ_per_mol": {"298 K": 529, "500 K": 497, "700 K": 466}, "D3(BJ)_dispersion's_part_of_PBE0's_value_kJ_per_mol": 2.5}, "the_broken_bond_in_PBE0-D3(BJ)": {"ligand": "O", "distances_Å": {"Os–O": 1.677}, "bond_order": 1.59, "relaxed_force_constant_N_per_m": 950, "ligand's_intrinsic_charge_e": -0.55, "ligand's_Bader_charge_e": -0.73, "electronic_energy_to_part_the_unrelaxed_fragments_kJ_per_mol": 608, "their_relaxation_afterwards_kJ_per_mol": {"the rest": -13, "the ligand": 0}}, "ceilings_on_the_rate": {"method": "A rough ceiling, as no path was searched: the equilibrium constant, times the rate at which the two products would rejoin if every collision of hard spheres 5 Å across did so, and at most kT/h. A barrier to rejoining, a change of spin or the need to line up makes the real rate lower, perhaps by powers of ten. It's the forward rate alone, in the high-pressure limit, so a small molecule at a reactor's pressure can be far slower, and a surface far faster. The rates aren't checked against measurements, and an error of 10 kJ/mol changes one 8-fold at 300 °C. The methods share their entropies, whose error can be tenfold too, and isn't in the spread.", "200 °C": {"log10_of_the_rate_per_s": {"ωB97M-V": -45.4, "PBE0-D3(BJ)": -45.7, "r²SCAN-D4": -49.6, "ωB97M(2)": -49.3, "CCSD(T)": -48.0}, "spread_across_methods_in_powers_of_ten": 4.2, "in_ωB97M-V": {"set_by": "the products' parting", "ΔH_kJ_per_mol": 576, "log10_of_the_prefactor_of_exp(−ΔH/RT)_per_s": 18.2}}, "300 °C": {"log10_of_the_rate_per_s": {"ωB97M-V": -34.3, "PBE0-D3(BJ)": -34.5, "r²SCAN-D4": -37.8, "ωB97M(2)": -37.6, "CCSD(T)": -36.4}, "spread_across_methods_in_powers_of_ten": 3.5, "in_ωB97M-V": {"set_by": "the products' parting", "ΔH_kJ_per_mol": 576, "log10_of_the_prefactor_of_exp(−ΔH/RT)_per_s": 18.2}}, "400 °C": {"log10_of_the_rate_per_s": {"ωB97M-V": -26.5, "PBE0-D3(BJ)": -26.7, "r²SCAN-D4": -29.5, "ωB97M(2)": -29.3, "CCSD(T)": -28.4}, "spread_across_methods_in_powers_of_ten": 3.0, "in_ωB97M-V": {"set_by": "the products' parting", "ΔH_kJ_per_mol": 576, "log10_of_the_prefactor_of_exp(−ΔH/RT)_per_s": 18.2}}}, "species": [{"species": "OsO3", "name": "osmium trioxide", "formula": "O3Os", "spin": "singlet", "spins_tried": ["singlet", "triplet"], "starts_relaxed": {"by the learned potential": 22, "by DFT, until clearly higher": 10}, "in_PBE0-D3(BJ)": {"bonds_to_the_centre": [{"ligand": "O", "count": 3, "distances_Å": {"Os–O": 1.677}, "bond_order": 1.59, "relaxed_force_constant_N_per_m": 950, "ligand's_intrinsic_charge_e": -0.55}], "angles_degrees": {"O–Os–O": [120]}, "centre's_charge_e": {"intrinsic": 1.65, "Bader": 2.19}, "dipole_moment_D": 0.0, "highest_filled_level_eV": -9.09, "orbital_gap_eV": 4.77, "zero_point_energy_kJ_per_mol": 23.7, "entropy_at_298_K_J_per_mol_K": 289, "strongest_harmonic_infrared_bands_[cm⁻¹,km/mol]": [[156, 5], [1039, 279]], "atoms_Å": "Os 0.000 0.000 0.000; O 0.380 -1.631 0.095; O -1.524 0.477 -0.513; O 1.144 1.154 0.418"}}, {"species": "OsO2", "name": "osmium dioxide", "formula": "O2Os", "spin": "triplet", "⟨S²⟩_in_ωB97M-V": 2.004, "spins_tried": ["singlet", "triplet", "quintet"], "electronic_energies_of_other_low_spins_over_this_one_kJ_per_mol": {"broken-symmetry singlet (a mixture of spins, with ⟨S²⟩ = 0.96 in ωB97M-V)": {"ωB97M-V": 22.4, "PBE0-D3(BJ)": 24.1, "r²SCAN-D4": 20.5, "ωB97M(2)": 24.5}}, "starts_relaxed": {"by the learned potential": 26, "by DFT, until clearly higher": 9}, "in_PBE0-D3(BJ)": {"bonds_to_the_centre": [{"ligand": "O", "count": 2, "distances_Å": {"Os–O": 1.676}, "bond_order": 1.75, "relaxed_force_constant_N_per_m": 921, "ligand's_intrinsic_charge_e": -0.58}], "angles_degrees": {"O–Os–O": [133]}, "centre's_charge_e": {"intrinsic": 1.17, "Bader": 1.52}, "centre's_intrinsic_spin_population": 1.7, "dipole_moment_D": 1.89, "highest_filled_level_eV": -7.91, "orbital_gap_eV": 3.59, "zero_point_energy_kJ_per_mol": 13.9, "entropy_at_298_K_J_per_mol_K": 283, "strongest_harmonic_infrared_bands_[cm⁻¹,km/mol]": [[246, 2], [1009, 227], [1074, 26]], "atoms_Å": "Os 0.000 0.000 0.000; O 1.568 0.490 0.331; O -1.287 0.744 -0.775"}}, {"species": "O", "name": "oxygen atom", "formula": "O", "smiles": "[O]", "spin": "triplet", "⟨S²⟩_in_ωB97M-V": 2.004}], "notes_on_the_results": {"doubts": ["CCSD(T) is unsure for OsO2, whose T1 diagnostic is 0.042."]}, "run_times": ["search over shapes, conformers and spins, with the learned potential OrbMol-v2, 2 runs (3 to 4 atoms): 19 to 27 s each on 4 vCPUs (AMD EPYC).", "PBE0-D3(BJ) relaxations and vibrations, in the DFT code, 3 runs (1 to 4 atoms): 5 to 1,148 s each on 4 vCPUs (AMD EPYC, Intel Xeon).", "single points in four functionals, with PBE0's charges and bond orders, in the DFT code, 4 runs (1 to 4 atoms): 4 to 134 s each on 4 vCPUs (AMD EPYC).", "PBE0 single points without and with spin–orbit coupling, in the DFT code, 3 runs (1 to 4 atoms): 5 to 35 s each on 4 vCPUs (AMD EPYC).", "CCSD(T) in a triple-zeta basis, and MP2 in a quadruple-zeta one, in the DFT code, 2 runs (3 to 4 atoms): 29 to 87 s each on 8 vCPUs (AMD EPYC).", "CCSD(T) in a triple-zeta basis, and MP2 in a quadruple-zeta one, in the DFT code (1 atoms): 4 s on 4 vCPUs (AMD EPYC).", "PBE0-D3(BJ) single points of the two unrelaxed fragments, in the DFT code (3 atoms): 16 s on 4 vCPUs (AMD EPYC)."]}